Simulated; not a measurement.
{"formula": "Li5SbO4", "space_group": "P2_1/m", "property": "band gap", "method": {"name": "HSE06, without phonons or spin–orbit coupling, but for the values that name the coupling", "program": "dft", "known_error": "In our tests on crystals other than halides to which it gave 4 to 6 eV, HSE06 missed 14 measured band gaps by 0.4 eV on average, nearly always too narrow, and 28 edges of absorption by as much, either way."}, "notes": ["HSE06's band edges were sought on its k-mesh, at points where the ground state's bands lie at or near their edges, and where its own levels pointed to a narrower gap. So a place that symmetry doesn't fix is usually taken from those bands, and is only rough.", "The change that spin–orbit coupling makes to the gap is from HSE06 made self-consistent with it.", "Coordinates of k are in the reciprocal axes of the conventional cell."], "values": {"band_gap_eV": 4.09, "gap_type": "indirect", "valence_top_at": "zone-boundary point k = (0.5, 0, −0.5)", "conduction_bottom_at": "Γ", "least_direct_gap_eV": 4.43, "least_direct_gap_at": "near k = (0.5, 0.31, 0.01)", "band_gap_with_spin_orbit_eV": 4.08, "least_direct_gap_with_spin_orbit_eV": 4.42}, "structure": {"cell": {"a": 5.016, "b": 5.92, "c": 7.692, "beta": 102.85}, "sites": [["Li", "2e", 0.171, 0.25, 0.2158], ["Li", "4f", 0.2601, 0.0118, 0.5347], ["Li", "4f", 0.3287, 0.5183, 0.8909], ["Sb", "2e", 0.8298, 0.25, 0.7837], ["O", "2e", 0.3918, 0.25, 0.0491], ["O", "2e", 0.5398, 0.25, 0.5602], ["O", "4f", 0.0176, 0.5025, 0.6993]], "relaxed_in": "r²SCAN", "starting_structure": "a calculated one from the Alexandria database"}, "ground_state": {"method": "r²SCAN", "program": "dft", "energy_above_hull_meV_per_atom": 72, "band_gap_eV": 3.35, "band_gap_with_spin_orbit_eV": 3.33, "magnetic_order": "none"}, "run_times": {"this_property": ["HSE06 single point with band energies, 2 runs (20 atoms, 24 k-points): 16 s (bands at 2 k-points) and 17 s (bands at 6 k-points) on 16 vCPUs (Intel Xeon).", "HSE06+SOC single point with band energies (20 atoms, 24 k-points, bands at 2 k-points): 1.9 min on 16 vCPUs (Intel Xeon).", "Together these used 39 vCPU-minutes."]}}